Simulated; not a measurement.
{"material": "amorphous Hf₀.₉Sc₀.₁O₁.₉₅ on AlGaAs₂", "family": "amorphous insulators on silicon, germanium and other cubic channels", "design": {"channel": "AlGaAs2", "host": "Hf", "guest": "Sc", "share": 0.1, "nitrogen": 0}, "what": "one periodic stack of amorphous Hf₀.₉Sc₀.₁O₁.₉₅ and AlGaAs₂(001), with two interfaces", "formula": "Al24Ga24Hf39Sc4As40O96", "method": "A stack is periodic, with two abrupt interfaces on AlGaAs₂(001), and has no native oxide, interlayer, hydrogen or fixed charge. Both of the channel's faces end in Al and Ga. The insulator has just enough extra anions to take the electrons of the faces' cut bonds. The channel is an unstrained, ordered cell of eight atoms, and not a random alloy. The insulator was melted and quenched between the faces by the learned potential PET-MAD, with every mass set to 25 u, under restraints that keep the channel whole, its back bonds free of anions, the anions apart and the film unpolarised. Then r²SCAN relaxed it for up to about eight steps at one k-point, with the channel's inner planes held, and lined up the two sides by the potentials at their atoms. The insulator's edges are medians over 6 cells of the glass alone, which PET-MAD quenched and r²SCAN relaxed. They are from PBE0 with 1/ε∞ of exact exchange, in one snapshot of PET-MAD's zero-point and 300 K vibrations. The channel's edges are HSE06's at r²SCAN's lattice, with the valence edge raised as spin–orbit coupling raises r²SCAN's. The code is our DFT code, but for the channel's lattice and spin–orbit shift and the glass's ε∞, which are VASP's.", "check_against_measurements": {"summary": "This method failed its check, against internal photoemission from one group on 12 channels and photoemission from seven groups on silicon. Between channels, a change in the insulator's conduction edge over the channel's valence edge was 0.68 eV off (root mean square), where 0.5 was allowed and predicting no change gives 0.70. A change of insulator was 0.69 eV off for electrons, against 0.64, and 0.87 for holes, against 0.92. Without silica, both were about twice as far off as predicting no change. Against internal photoemission, the conduction edges of insulators other than silica lay 0.5 eV too low on silicon, on average, and 0.5 eV too high on germanium. Barriers for holes were 0.7 eV too high on average, and Al₂O₃'s and HfO₂'s on silicon 0.9 to 2.3 eV too high. Nine of the alloy channels weren't compared, SiGe among them. The channel's gap, which the barrier for electrons subtracts, is unchecked, as are the density, the permittivity and the bonds.", "properties": {}}, "caveats": ["The potential feels no long-range field, and it sets where the ions near the interface end up, and so the interface's dipole. Melting eight pairs again in r²SCAN moved their mean barriers by up to 0.7 eV, and the standard errors leave that out.", "A stack has a gap if r²SCAN gives it over 0.3 eV at its one k-point. The others are averaged in, and the mean is unsound if they are the majority.", "By our own rule, a cell is partly crystallised if its cations' strongest Bragg peak is over half a perfect crystal's. Glassy ones have 0.15 to 0.4 of it, and some lie between.", "The hybrid's gaps of these glasses can miss those of real films by about 2 eV either way. Silica's is 9.9 eV against a measured 8.9 (Afanas'ev and Stesmans, 2000)."], "this_stack": {"electron_barrier_ev": 1.265, "hole_barrier_ev": 3.061, "r2scan_gap_at_one_k_point_ev": 1.876}, "mean_of_all_stacks": {"electron_barrier_ev": 1.305, "hole_barrier_ev": 3.021, "percent_with_a_gap": 100.0}, "partly_crystallised": false, "strongest_bragg_peak_of_the_cations": 0.216, "mean_atom_of_the_channel_faces": {"bonds_to_insulator_anions": 2.0, "bonds_to_insulator_cations": 0.125, "bonds_along_the_face": 0.0, "share_with_under_four_bonds": 0.062}, "largest_force_left_ev_angstrom": 0.109, "quench_ps": 13.8, "structure_from_learned_potential": {"lattice_angstrom": [[11.347, 0.0, 0.0], [0.0, 11.347, 0.0], [0.0, 0.0, 30.802]], "sites_fractional": [["Al", 0.9941, 0.0204, 0.4592], ["Ga", 0.2041, 0.2046, 0.4619], ["Al", 0.0288, 0.5224, 0.4576], ["Ga", 0.2389, 0.7332, 0.4548], ["Al", 0.514, 0.0067, 0.4694], ["Ga", 0.7111, 0.2183, 0.4601], ["Al", 0.4963, 0.5182, 0.4695], ["Ga", 0.7997, 0.7975, 0.4658], ["As", 0.1232, 0.367, 0.4153], ["As", 0.3691, 0.1137, 0.4202], ["As", 0.1226, 0.8824, 0.4157], ["As", 0.3804, 0.6229, 0.4133], ["As", 0.6178, 0.3835, 0.4202], ["As", 0.8637, 0.1283, 0.4119], ["As", 0.6311, 0.8758, 0.4199], ["As", 0.8789, 0.6343, 0.4183], ["Al", 0.9955, 0.2488, 0.3682], ["Ga", 0.2514, 0.9987, 0.369], ["Al", 0.0015, 0.7535, 0.3691], ["Ga", 0.2512, 0.4958, 0.369], ["Al", 0.4951, 0.2517, 0.3728], ["Ga", 0.7468, 0.9968, 0.3683], ["Al", 0.5064, 0.7524, 0.3701], ["Ga", 0.7473, 0.4999, 0.3719], ["As", 0.1246, 0.125, 0.3223], ["As", 0.3754, 0.375, 0.3223], ["As", 0.1246, 0.625, 0.3223], ["As", 0.3754, 0.875, 0.3223], ["As", 0.6246, 0.125, 0.3223], ["As", 0.8754, 0.375, 0.3223], ["As", 0.6246, 0.625, 0.3223], ["As", 0.8754, 0.875, 0.3223], ["Al", 0.0, 0.0, 0.2763], ["Ga", 0.25, 0.25, 0.2763], ["Al", 0.0, 0.5, 0.2763], ["Ga", 0.25, 0.75, 0.2763], ["Al", 0.5, 0.0, 0.2763], ["Ga", 0.75, 0.25, 0.2763], ["Al", 0.5, 0.5, 0.2763], ["Ga", 0.75, 0.75, 0.2763], ["As", 0.1246, 0.375, 0.2302], ["As", 0.3754, 0.125, 0.2302], ["As", 0.1246, 0.875, 0.2302], ["As", 0.3754, 0.625, 0.2302], ["As", 0.6246, 0.375, 0.2302], ["As", 0.8754, 0.125, 0.2302], ["As", 0.6246, 0.875, 0.2302], ["As", 0.8754, 0.625, 0.2302], ["Al", 0.0, 0.25, 0.1842], ["Ga", 0.25, 0.0, 0.1842], ["Al", 0.0, 0.75, 0.1842], ["Ga", 0.25, 0.5, 0.1842], ["Al", 0.5, 0.25, 0.1842], ["Ga", 0.75, 0.0, 0.1842], ["Al", 0.5, 0.75, 0.1842], ["Ga", 0.75, 0.5, 0.1842], ["As", 0.1246, 0.125, 0.1381], ["As", 0.3754, 0.375, 0.1381], ["As", 0.1246, 0.625, 0.1381], ["As", 0.3754, 0.875, 0.1381], ["As", 0.6246, 0.125, 0.1381], ["As", 0.8754, 0.375, 0.1381], ["As", 0.6246, 0.625, 0.1381], ["As", 0.8754, 0.875, 0.1381], ["Al", 0.9991, 0.0032, 0.0905], ["Ga", 0.2487, 0.2507, 0.0927], ["Al", 0.0077, 0.493, 0.0898], ["Ga", 0.2498, 0.7496, 0.0952], ["Al", 0.5067, 0.0008, 0.0904], ["Ga", 0.7563, 0.2463, 0.0897], ["Al", 0.5024, 0.5016, 0.0908], ["Ga", 0.7489, 0.7506, 0.0907], ["As", 0.1224, 0.3569, 0.0411], ["As", 0.388, 0.1416, 0.0474], ["As", 0.1305, 0.8715, 0.0497], ["As", 0.3756, 0.6373, 0.0482], ["As", 0.6277, 0.3713, 0.0432], ["As", 0.888, 0.1335, 0.0399], ["As", 0.63, 0.876, 0.041], ["As", 0.8878, 0.6302, 0.0432], ["Al", 0.0433, 0.1962, 0.979], ["Ga", 0.2656, 0.003, 0.0103], ["Al", 0.9993, 0.7713, 0.9968], ["Ga", 0.2681, 0.4839, 0.0087], ["Al", 0.4694, 0.2913, 0.9942], ["Ga", 0.7846, 0.9837, 0.9972], ["Al", 0.4625, 0.7901, 0.9992], ["Ga", 0.7572, 0.5015, 0.004], ["O", 0.0102, 0.4502, 0.7347], ["O", 0.5298, 0.1283, 0.6455], ["Hf", 0.147, 0.4359, 0.9035], ["O", 0.0533, 0.9564, 0.6907], ["Sc", 0.7804, 0.4277, 0.6403], ["Hf", 0.8439, 0.5132, 0.8904], ["O", 0.9096, 0.9157, 0.4889], ["O", 0.7501, 0.8111, 0.7711], ["O", 0.6486, 0.7092, 0.5951], ["O", 0.9811, 0.7064, 0.5421], ["Hf", 0.3409, 0.349, 0.5477], ["Hf", 0.0366, 0.8179, 0.737], ["Hf", 0.8237, 0.6682, 0.5815], ["O", 0.8851, 0.8129, 0.694], ["O", 0.4989, 0.4672, 0.892], ["Hf", 0.3712, 0.8478, 0.9095], ["O", 0.7093, 0.588, 0.8583], ["Sc", 0.4009, 0.5667, 0.9314], ["Sc", 0.226, 0.6586, 0.6459], ["Hf", 0.555, 0.5316, 0.8328], ["O", 0.2727, 0.7498, 0.514], ["Hf", 0.5115, 0.8668, 0.8203], ["O", 0.64, 0.2103, 0.8872], ["Hf", 0.3063, 0.8848, 0.5568], ["Hf", 0.3604, 0.1639, 0.6422], ["Hf", 0.9771, 0.2076, 0.8826], ["O", 0.1483, 0.0773, 0.977], ["Hf", 0.7156, 0.8557, 0.7081], ["O", 0.8404, 0.6061, 0.6429], ["O", 0.3071, 0.0544, 0.6944], ["O", 0.6592, 0.5752, 0.7781], ["O", 0.2374, 0.4777, 0.66], ["O", 0.472, 0.7216, 0.9481], ["Hf", 0.3174, 0.4355, 0.7513], ["O", 0.9898, 0.4747, 0.5088], ["O", 0.4645, 0.91, 0.5115], ["O", 0.9467, 0.6644, 0.7576], ["O", 0.0935, 0.692, 0.6904], ["Hf", 0.8972, 0.3628, 0.5396], ["O", 0.7177, 0.004, 0.9442], ["O", 0.455, 0.5021, 0.7164], ["O", 0.7652, 0.5074, 0.9468], ["O", 0.0432, 0.1934, 0.7115], ["Hf", 0.8016, 0.9873, 0.7961], ["O", 0.299, 0.6911, 0.8895], ["O", 0.8458, 0.1063, 0.8513], ["Sc", 0.985, 0.885, 0.5476], ["Hf", 0.056, 0.9558, 0.9349], ["Hf", 0.3792, 0.888, 0.7234], ["O", 0.9208, 0.8974, 0.9797], ["O", 0.0603, 0.3046, 0.9362], ["O", 0.256, 0.2167, 0.5206], ["O", 0.0201, 0.901, 0.8752], ["O", 0.5853, 0.2205, 0.7315], ["Hf", 0.5725, 0.77, 0.5366], ["Hf", 0.1366, 0.1266, 0.5632], ["O", 0.3921, 0.5187, 0.8045], ["Hf", 0.4747, 0.2843, 0.8875], ["O", 0.364, 0.8993, 0.9774], ["Hf", 0.6641, 0.1334, 0.6846], ["O", 0.1469, 0.9523, 0.5369], ["O", 0.8442, 0.3356, 0.8784], ["O", 0.1512, 0.5617, 0.8506], ["O", 0.8036, 0.4771, 0.5758], ["Hf", 0.9133, 0.3063, 0.7179], ["O", 0.2214, 0.9388, 0.9051], ["O", 0.538, 0.6318, 0.5045], ["O", 0.8433, 0.2595, 0.7747], ["O", 0.1389, 0.615, 0.4764], ["O", 0.9986, 0.0328, 0.5938], ["O", 0.2049, 0.0872, 0.7899], ["O", 0.3358, 0.8776, 0.8389], ["O", 0.895, 0.4971, 0.8178], ["O", 0.6064, 0.1175, 0.4838], ["O", 0.2203, 0.4681, 0.5607], ["O", 0.7887, 0.2531, 0.6705], ["O", 0.4118, 0.7692, 0.7707], ["O", 0.9685, 0.4095, 0.6564], ["O", 0.4132, 0.6016, 0.6286], ["O", 0.2906, 0.0445, 0.5921], ["Hf", 0.7438, 0.2657, 0.8285], ["O", 0.0058, 0.5513, 0.9127], ["O", 0.9728, 0.9428, 0.7808], ["Hf", 0.9557, 0.5798, 0.6924], ["O", 0.2318, 0.5261, 0.9503], ["O", 0.4062, 0.1656, 0.8454], ["O", 0.5887, 0.3512, 0.8215], ["O", 0.172, 0.3462, 0.7783], ["O", 0.7965, 0.4711, 0.7091], ["O", 0.4331, 0.3203, 0.6019], ["O", 0.7584, 0.9866, 0.658], ["Hf", 0.3011, 0.6787, 0.8177], ["O", 0.2067, 0.5762, 0.7685], ["Hf", 0.5013, 0.1664, 0.7831], ["O", 0.215, 0.2484, 0.6093], ["O", 0.4926, 0.7022, 0.8435], ["Hf", 0.6657, 0.0371, 0.8874], ["O", 0.9021, 0.6965, 0.8593], ["O", 0.0728, 0.3408, 0.8494], ["O", 0.6384, 0.6919, 0.6899], ["Hf", 0.1656, 0.9511, 0.8362], ["O", 0.2024, 0.889, 0.7471], ["O", 0.8913, 0.8249, 0.6023], ["Hf", 0.1159, 0.4047, 0.6179], ["O", 0.7326, 0.02, 0.7374], ["O", 0.7474, 0.7664, 0.5233], ["O", 0.079, 0.5766, 0.6072], ["O", 0.6551, 0.1151, 0.812], ["O", 0.1234, 0.1198, 0.8635], ["O", 0.0728, 0.1272, 0.4896], ["O", 0.3451, 0.7778, 0.6743], ["Hf", 0.2359, 0.2403, 0.8273], ["Hf", 0.1431, 0.6343, 0.5451], ["Hf", 0.4258, 0.4347, 0.6524], ["Hf", 0.1552, 0.0681, 0.7269], ["O", 0.5101, 0.9423, 0.8849], ["O", 0.5411, 0.8897, 0.689], ["O", 0.4584, 0.8273, 0.5879], ["O", 0.3725, 0.2873, 0.7798], ["O", 0.4265, 0.4145, 0.5009], ["O", 0.0215, 0.2824, 0.5737], ["O", 0.6088, 0.4464, 0.6562], ["O", 0.4644, 0.2197, 0.9454], ["O", 0.9586, 0.1095, 0.9369], ["O", 0.7986, 0.2668, 0.5062], ["Hf", 0.6312, 0.5344, 0.7152], ["O", 0.4122, 0.4321, 0.9836], ["O", 0.2129, 0.7579, 0.5906], ["O", 0.2916, 0.3434, 0.8806], ["O", 0.6922, 0.9074, 0.8398], ["O", 0.0747, 0.7693, 0.946], ["O", 0.4714, 0.9923, 0.7719], ["Hf", 0.924, 0.9481, 0.6453], ["Hf", 0.8126, 0.6542, 0.804], ["Hf", 0.5063, 0.7458, 0.6423], ["O", 0.1392, 0.7728, 0.8227], ["Hf", 0.0638, 0.7101, 0.8815], ["Hf", 0.0658, 0.4795, 0.797], ["O", 0.3557, 0.2978, 0.6864]]}, "structure_after_r2scan": {"lattice_angstrom": [[11.347, 0.0, 0.0], [0.0, 11.347, 0.0], [0.0, 0.0, 30.802]], "sites_fractional": [["Al", 0.9933, 0.0165, 0.4587], ["Ga", 0.2, 0.2035, 0.4617], ["Al", 0.0243, 0.521, 0.456], ["Ga", 0.2351, 0.7299, 0.4547], ["Al", 0.51, 0.0033, 0.4679], ["Ga", 0.7088, 0.2151, 0.4599], ["Al", 0.4932, 0.5147, 0.4684], ["Ga", 0.7971, 0.796, 0.4653], ["As", 0.1232, 0.3663, 0.4151], ["As", 0.3658, 0.1145, 0.4201], ["As", 0.1228, 0.8804, 0.4155], ["As", 0.3775, 0.6216, 0.4132], ["As", 0.6178, 0.382, 0.4201], ["As", 0.8626, 0.1276, 0.4121], ["As", 0.6302, 0.874, 0.4191], ["As", 0.8754, 0.6347, 0.4175], ["Al", 0.9949, 0.248, 0.3682], ["Ga", 0.2506, 0.9984, 0.3686], ["Al", 0.0005, 0.7526, 0.3689], ["Ga", 0.25, 0.495, 0.3686], ["Al", 0.4942, 0.2511, 0.3729], ["Ga", 0.7466, 0.9966, 0.3681], ["Al", 0.5045, 0.7507, 0.37], ["Ga", 0.7464, 0.4989, 0.3713], ["As", 0.1246, 0.125, 0.3223], ["As", 0.3754, 0.375, 0.3223], ["As", 0.1246, 0.625, 0.3223], ["As", 0.3754, 0.875, 0.3223], ["As", 0.6246, 0.125, 0.3223], ["As", 0.8754, 0.375, 0.3223], ["As", 0.6246, 0.625, 0.3223], ["As", 0.8754, 0.875, 0.3223], ["Al", 0.0, 0.0, 0.2763], ["Ga", 0.25, 0.25, 0.2763], ["Al", 0.0, 0.5, 0.2763], ["Ga", 0.25, 0.75, 0.2763], ["Al", 0.5, 0.0, 0.2763], ["Ga", 0.75, 0.25, 0.2763], ["Al", 0.5, 0.5, 0.2763], ["Ga", 0.75, 0.75, 0.2763], ["As", 0.1246, 0.375, 0.2302], ["As", 0.3754, 0.125, 0.2302], ["As", 0.1246, 0.875, 0.2302], ["As", 0.3754, 0.625, 0.2302], ["As", 0.6246, 0.375, 0.2302], ["As", 0.8754, 0.125, 0.2302], ["As", 0.6246, 0.875, 0.2302], ["As", 0.8754, 0.625, 0.2302], ["Al", 0.0, 0.25, 0.1842], ["Ga", 0.25, 0.0, 0.1842], ["Al", 0.0, 0.75, 0.1842], ["Ga", 0.25, 0.5, 0.1842], ["Al", 0.5, 0.25, 0.1842], ["Ga", 0.75, 0.0, 0.1842], ["Al", 0.5, 0.75, 0.1842], ["Ga", 0.75, 0.5, 0.1842], ["As", 0.1246, 0.125, 0.1381], ["As", 0.3754, 0.375, 0.1381], ["As", 0.1246, 0.625, 0.1381], ["As", 0.3754, 0.875, 0.1381], ["As", 0.6246, 0.125, 0.1381], ["As", 0.8754, 0.375, 0.1381], ["As", 0.6246, 0.625, 0.1381], ["As", 0.8754, 0.875, 0.1381], ["Al", 0.9981, 0.0034, 0.0904], ["Ga", 0.2478, 0.2508, 0.0926], ["Al", 0.0066, 0.4924, 0.0899], ["Ga", 0.2493, 0.7497, 0.0951], ["Al", 0.5053, 0.0007, 0.0905], ["Ga", 0.7558, 0.2463, 0.0901], ["Al", 0.5014, 0.5015, 0.0909], ["Ga", 0.7476, 0.7506, 0.0911], ["As", 0.1184, 0.3549, 0.0406], ["As", 0.3848, 0.1394, 0.0469], ["As", 0.1278, 0.8702, 0.049], ["As", 0.3732, 0.6355, 0.0475], ["As", 0.6241, 0.3685, 0.0433], ["As", 0.8848, 0.1322, 0.0394], ["As", 0.626, 0.8736, 0.041], ["As", 0.8846, 0.6283, 0.0437], ["Al", 0.037, 0.193, 0.9786], ["Ga", 0.2615, 0.0019, 0.0091], ["Al", 0.9942, 0.7686, 0.9975], ["Ga", 0.2632, 0.4831, 0.0084], ["Al", 0.4653, 0.2893, 0.9943], ["Ga", 0.7791, 0.9817, 0.9974], ["Al", 0.4593, 0.7872, 0.9989], ["Ga", 0.7531, 0.4998, 0.0046], ["O", 0.0006, 0.4487, 0.7354], ["O", 0.5245, 0.127, 0.6445], ["Hf", 0.1388, 0.4318, 0.9036], ["O", 0.0432, 0.9565, 0.6901], ["Sc", 0.7751, 0.4259, 0.6397], ["Hf", 0.835, 0.5099, 0.8904], ["O", 0.9079, 0.9119, 0.488], ["O", 0.7367, 0.8075, 0.7699], ["O", 0.6424, 0.7056, 0.5941], ["O", 0.9775, 0.702, 0.5421], ["Hf", 0.3369, 0.347, 0.5468], ["Hf", 0.0274, 0.8165, 0.7358], ["Hf", 0.8178, 0.6651, 0.581], ["O", 0.8759, 0.8106, 0.6927], ["O", 0.4907, 0.4625, 0.8912], ["Hf", 0.366, 0.8439, 0.9096], ["O", 0.7002, 0.5818, 0.858], ["Sc", 0.3959, 0.563, 0.9318], ["Sc", 0.2194, 0.6554, 0.6461], ["Hf", 0.5465, 0.5262, 0.832], ["O", 0.2702, 0.7453, 0.5138], ["Hf", 0.5036, 0.8634, 0.8196], ["O", 0.6293, 0.204, 0.886], ["Hf", 0.3016, 0.8817, 0.5561], ["Hf", 0.3547, 0.1601, 0.642], ["Hf", 0.9679, 0.2041, 0.8828], ["O", 0.1437, 0.0757, 0.9756], ["Hf", 0.7067, 0.8529, 0.7071], ["O", 0.8353, 0.6036, 0.6422], ["O", 0.298, 0.0519, 0.6939], ["O", 0.652, 0.5688, 0.7776], ["O", 0.2312, 0.4741, 0.6607], ["O", 0.4683, 0.7184, 0.9477], ["Hf", 0.3076, 0.4319, 0.7505], ["O", 0.9791, 0.4676, 0.5054], ["O", 0.4602, 0.9071, 0.5102], ["O", 0.9341, 0.6645, 0.7566], ["O", 0.0852, 0.6899, 0.6897], ["Hf", 0.8918, 0.3594, 0.5391], ["O", 0.7118, 0.9994, 0.9441], ["O", 0.4479, 0.4971, 0.7163], ["O", 0.7587, 0.5053, 0.9472], ["O", 0.0363, 0.1927, 0.7117], ["Hf", 0.7909, 0.9841, 0.7951], ["O", 0.2977, 0.6859, 0.889], ["O", 0.836, 0.1028, 0.8513], ["Sc", 0.9813, 0.8814, 0.5474], ["Hf", 0.0482, 0.9524, 0.9359], ["Hf", 0.3698, 0.8852, 0.7228], ["O", 0.9137, 0.8929, 0.9802], ["O", 0.0513, 0.3012, 0.9358], ["O", 0.2527, 0.2138, 0.5204], ["O", 0.0124, 0.8989, 0.8758], ["O", 0.5761, 0.2159, 0.7307], ["Hf", 0.5679, 0.7672, 0.5357], ["Hf", 0.1326, 0.124, 0.5633], ["O", 0.3836, 0.514, 0.8038], ["Hf", 0.4646, 0.28, 0.8876], ["O", 0.3605, 0.8962, 0.977], ["Hf", 0.658, 0.1316, 0.684], ["O", 0.1424, 0.9504, 0.5357], ["O", 0.8344, 0.3328, 0.8777], ["O", 0.144, 0.5591, 0.8509], ["O", 0.8005, 0.4752, 0.5753], ["Hf", 0.9057, 0.3046, 0.7181], ["O", 0.214, 0.9323, 0.9054], ["O", 0.5357, 0.6296, 0.5028], ["O", 0.8337, 0.2565, 0.7744], ["O", 0.1325, 0.6138, 0.4763], ["O", 0.9943, 0.0296, 0.5935], ["O", 0.1947, 0.0819, 0.7901], ["O", 0.3295, 0.8732, 0.8391], ["O", 0.8878, 0.4965, 0.8175], ["O", 0.6029, 0.1136, 0.4821], ["O", 0.2153, 0.4644, 0.5594], ["O", 0.7825, 0.2513, 0.6704], ["O", 0.4002, 0.7666, 0.7699], ["O", 0.9629, 0.4072, 0.6564], ["O", 0.4063, 0.5978, 0.6283], ["O", 0.2858, 0.041, 0.5916], ["Hf", 0.7338, 0.2612, 0.8285], ["O", 0.9974, 0.5469, 0.9118], ["O", 0.9608, 0.939, 0.7794], ["Hf", 0.9473, 0.5784, 0.6929], ["O", 0.2253, 0.5211, 0.9496], ["O", 0.3961, 0.1627, 0.8447], ["O", 0.5777, 0.3444, 0.8201], ["O", 0.1627, 0.3431, 0.7783], ["O", 0.7887, 0.4693, 0.7081], ["O", 0.426, 0.3182, 0.6014], ["O", 0.7497, 0.9846, 0.6567], ["Hf", 0.2937, 0.6743, 0.8177], ["O", 0.1973, 0.5737, 0.7682], ["Hf", 0.4929, 0.164, 0.7828], ["O", 0.2094, 0.2442, 0.6095], ["O", 0.4872, 0.6975, 0.8411], ["Hf", 0.6604, 0.0313, 0.8874], ["O", 0.8921, 0.6948, 0.8592], ["O", 0.0635, 0.3374, 0.8493], ["O", 0.6306, 0.6877, 0.6887], ["Hf", 0.1604, 0.9477, 0.838], ["O", 0.1933, 0.8861, 0.7455], ["O", 0.8845, 0.8228, 0.6014], ["Hf", 0.1105, 0.4007, 0.6183], ["O", 0.7245, 0.0173, 0.7361], ["O", 0.7429, 0.7633, 0.5224], ["O", 0.0755, 0.572, 0.6066], ["O", 0.6473, 0.1105, 0.8107], ["O", 0.1144, 0.1175, 0.8636], ["O", 0.0691, 0.1259, 0.4885], ["O", 0.338, 0.7745, 0.6736], ["Hf", 0.2272, 0.2363, 0.827], ["Hf", 0.1403, 0.6313, 0.545], ["Hf", 0.4201, 0.4311, 0.6522], ["Hf", 0.1466, 0.0653, 0.7269], ["O", 0.5034, 0.9389, 0.8841], ["O", 0.5322, 0.8865, 0.6881], ["O", 0.4523, 0.8227, 0.5869], ["O", 0.361, 0.2814, 0.778], ["O", 0.4226, 0.4111, 0.4998], ["O", 0.0182, 0.2811, 0.573], ["O", 0.6024, 0.4428, 0.6557], ["O", 0.4564, 0.2179, 0.9455], ["O", 0.9509, 0.106, 0.937], ["O", 0.7925, 0.261, 0.5071], ["Hf", 0.6231, 0.5314, 0.7146], ["O", 0.4073, 0.4295, 0.9833], ["O", 0.2073, 0.7556, 0.5902], ["O", 0.283, 0.34, 0.8798], ["O", 0.6846, 0.9027, 0.8392], ["O", 0.066, 0.765, 0.946], ["O", 0.4634, 0.9895, 0.7712], ["Hf", 0.9149, 0.9459, 0.6444], ["Hf", 0.8025, 0.6514, 0.8041], ["Hf", 0.4987, 0.7428, 0.6416], ["O", 0.1325, 0.7704, 0.8235], ["Hf", 0.0535, 0.7072, 0.8815], ["Hf", 0.0585, 0.4767, 0.7976], ["O", 0.3496, 0.2935, 0.6857]]}, "definitions": "The barrier for holes is the channel's valence edge less the insulator's, and that for electrons is the insulator's conduction edge less the channel's. By our own rule, the glass's valence edge passes over one filled level for every 20 anions, which in oxides usually puts it 0.2 to 0.7 eV under the highest, and with nitrogen can put it further. Its conduction edge passes over up to as many empty levels that are spread over fewer than ten atoms.", "run_times": ["r²SCAN and HSE06 on the channel's crystal in our DFT code (8 atoms): 41 s on 16 vCPUs (AMD EPYC).", "melt, quench and vibrations of the glass with PET-MAD, 6 runs (106 atoms): 2,211 to 2,326 s each on 4 vCPUs (AMD EPYC).", "r²SCAN relaxation of the glass in our DFT code, 6 runs (106 atoms): 157 to 809 s each on 16 vCPUs (AMD EPYC, Intel Xeon).", "levels of the glass in our DFT code, once with HSE06 and twice with dielectric-dependent PBE0, 6 runs (106 atoms): 526 to 819 s each on 16 vCPUs (AMD EPYC, Intel Xeon).", "melt and quench of the insulator on the channel with PET-MAD, 10 runs (227 atoms): 1,003 to 1,336 s each on 16 vCPUs (AMD EPYC).", "r²SCAN relaxation of the stack in our DFT code, 10 runs (227 atoms): 254 to 584 s each on 16 vCPUs (Intel Xeon)."]}